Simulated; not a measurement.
{"formula": "Mg30ZnCrO32", "space_group": "P4/mmm", "property": "band gap and magnetic moments under pressure", "method": {"name": "r²SCAN+U (U = 1 eV on Cr), from cells of slightly less and more volume with the shape and atoms relaxed, at 0 K", "program": "dft", "known_error": "In our tests of r²SCAN on nine mostly stiff crystals without moments, the gap's dE/d ln V was on average 1.0 eV from the measured one and its dE/dP 7 meV per GPa, though a soft crystal's error per GPa can be many times that, and those tests say nothing of a magnet's slopes."}, "notes": ["The remaining notes are on the crystal's structure and ground state.", "In our tests on oxides, the gap in r²SCAN with a U missed measured ones by 0.5 eV on average, and was about as often too wide as too narrow.", "r²SCAN+U can choose the wrong magnetic order, or give one to a crystal that really has none."], "caution": "The crystal's structure or ground state is in some doubt; see the notes after the results.", "values": {"gap_slope_with_pressure_meV_per_GPa": -8.6, "gap_slope_with_log_volume_eV": 1.44, "least_direct_gap_slope_with_log_volume_eV": null, "log_moment_slope_with_log_volume": 0.06, "hydrostatic_bulk_modulus_GPa": 167}, "structure": {"cell": {"a": 8.41, "c": 8.468}, "sites": [["Mg", "1a", 0, 0, 0], ["Mg", "1b", 0, 0, 0.5], ["Mg", "2e", 0, 0.5, 0.5], ["Mg", "2f", 0, 0.5, 0], ["Mg", "4j", 0.25, 0.25, 0], ["Mg", "4k", 0.2496, 0.2496, 0.5], ["Mg", "8s", 0.2502, 0, 0.2497], ["Mg", "8t", 0.2503, 0.5, 0.2474], ["Zn", "1c", 0.5, 0.5, 0], ["Cr", "1d", 0.5, 0.5, 0.5], ["O", "2g", 0, 0, 0.2506], ["O", "2h", 0.5, 0.5, 0.2357], ["O", "4i", 0, 0.5, 0.2516], ["O", "4l", 0.2491, 0, 0], ["O", "4m", 0.2502, 0, 0.5], ["O", "4n", 0.2426, 0.5, 0], ["O", "4o", 0.2506, 0.5, 0.5], ["O", "8r", 0.2503, 0.2503, 0.2503]], "relaxed_in": "r²SCAN+U (U = 1 eV on Cr)", "starting_structure": "a calculated one from the Materials Project"}, "ground_state": {"method": "r²SCAN+U", "program": "dft", "energy_above_hull_meV_per_atom": 27, "band_gap_eV": 1.62, "magnetic_order": "ferromagnetic", "kind_of_order_is_decided_in_this_method": false}, "notes_on_the_results": {"notes": ["With 2% less and more volume (steps of 0.02 in ln V), and the shape and atoms relaxed, in the same magnetic order, the pressure changes by +3.48 and −3.20 GPa, which is a bulk modulus of 167 GPa. Each 1% of volume changes a by 0.33% and c by 0.35%.", "The r²SCAN+U gap changes by −29 meV when squeezed and by +29 meV when stretched, so dE/d ln V is 1.44 eV and dE/dP is −8.6 meV per GPa.", "The least direct gap is given no slope, since the cell folds the bands of a smaller one.", "The integral of the spin density's size, which is 0.06 μB per atom, changes by −0.12% when squeezed and by +0.13% when stretched, so d ln m/d ln V is 0.06. The net moment doesn't change.", "The remaining notes are on the crystal's structure and ground state.", "The magnetic order is undecided, since the lowest states are too close to rank with confidence. The spins lie 8.4 Å or more apart and hardly couple, so they would be paramagnetic at all but the lowest temperatures."]}, "run_times": {"this_property": ["r²SCAN+U relaxation in a fixed cell, 5 runs (64 atoms, 5×5×5 k-mesh, spin-polarised): from 58 s (2 steps) to 2.8 min (4 steps) on 16 vCPUs (Intel Xeon), summing to 9.0 min.", "r²SCAN+U single point with band energies, 3 runs (64 atoms, 5×5×5 k-mesh, bands at 26 k-points, spin-polarised): 78 to 92 s each on 16 vCPUs (Intel Xeon), summing to 4.3 min.", "Together these used 3.5 vCPU-hours."]}}